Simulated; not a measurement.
{"fragment": "SiF4", "formula": "SiF4", "face": "IrSi(011)", "about": "Part of a network of reactions for the thermal atomic layer deposition of IrSi on itself. The slab was cut from the crystal at rev-vdW-DF2's lattice (a = 5.556, b = 3.295, c = 6.265 Å), and is 7.4 Å thick, with its lowest 50% of atoms held and Si outermost. In rev-vdW-DF2 it had the lowest surface energy, by only 1 to 3%, of 38 endings of 9 low-index faces that aren't polar, each in its smallest cell, at chemical potentials midway between those of the film's equilibria with its two neighbouring solids. In rev-vdW-DF2's tests of this slab with Cl, CO and an adatom, a finer k-mesh than the energies' moved an energy of adsorption by up to 0.03 eV (1.6%), and more held layers by 0.07 eV (4.1%), where the percentages are of those energies' mean size.", "method": "Plane-wave PAW DFT. rev-vdW-DF2 made the structures and vibrations, from starts that learned potentials proposed, and r²SCAN+rVV10, optB88-vdW and RPBE are single points on those structures. optB88-vdW is close kin to rev-vdW-DF2, so their agreement shows little, and RPBE has no dispersion, so it binds large fragments too weakly. A star marks what is adsorbed. Each fragment is alone in its cell on a clean face, where a film that grows is crowded and rough. Energies are electronic, with no zero-point energy unless they say so. The slab is Ir48Si48, with its lowest 48 atoms held, in a cell of 1.57 nm² by 25 Å, with a dipole correction. Its k-mesh is 2×2 shifted for structures and 2×2 shifted for energies, which are extrapolated from a Gaussian smearing of 0.2 eV. Each energy had a search for lower electronic states. rev-vdW-DF2's also tested for a magnet, and the other methods have spin only where it found one. Free molecules and solids were relaxed in rev-vdW-DF2 too, in cells and meshes of their own, and each method has one cutoff for them and the slab. Atoms count as bonded within 1.22 times the sum of their covalent radii plus 0.1 Å, and hollows of different stacking aren't told apart. Wavenumbers are with the slab held still, so by the reduced mass the stretch of a bond to one of its atoms is too low, by up to about half where that atom is much the lighter.", "search": "The learned potential PET-MAD relaxed 112 starts, which were made by bringing the free molecule down onto the face, so a form that lies behind a barrier isn't among them. It then tried 96 changes to the lowest. Another learned potential relaxed 144 more starts. DFT relaxed 5 of the proposed structures.", "known_errors": ["Against 9 binding energies of H, O and small molecules on Ru, Rh and Ir, derived from measurements, the mean absolute error was 0.33 eV (29% of the mean size) in rev-vdW-DF2, 0.49 (43%) in r²SCAN+rVV10, 0.33 (29%) in optB88-vdW and 0.29 (25%) in RPBE. In rev-vdW-DF2, all of them were too strong. RPBE's error is mostly that of NH₃ and two alkanes, which it binds too weakly or not at all. In rev-vdW-DF2, 7 differences between them of over 0.2 eV (0.61 on average) were 25% off, and 100% had the right sign. So rev-vdW-DF2 missed our pass mark (0.2 eV and 25%, with differences under 50% off and 85% right in sign). Trends between faces are barely tested. No measured case had a halogen, a precursor or a large ligand, or was on Mo or a compound.", "A random 75 early fragments were searched again, about three times as hard and from another seed. In rev-vdW-DF2 that found a state over 0.1 eV lower (3% of a mean formation energy) in 6 of them, by at most 0.8 eV. The larger ones among them had had about 50 to 65 starts on PET-MAD, where later ones have 112."], "adsorption_energy_eV": {"reaction": "SiF4(g) → SiF4*", "rev-vdW-DF2": -0.24, "r²SCAN+rVV10": -0.33, "optB88-vdW": -0.31, "RPBE": 0.1, "range": "0.43 eV, 176% of their mean size (0.09 eV without RPBE)", "signs": "differ, but only by RPBE's"}, "formation_energy_eV": {"reaction": "4 HF(g) + SiH4(g) → SiF4* + 4 H2(g)", "rev-vdW-DF2": -5.39, "r²SCAN+rVV10": -5.87, "optB88-vdW": -5.67, "RPBE": -4.53, "range": "1.34 eV, 25% of their mean size (0.48 eV without RPBE)", "signs": "agree"}, "desorption": {"about": "Whole, by detailed balance with an ideal gas, assuming that every collision sticks with no barrier, on 15 sites a nm². It may react sooner. The adsorbate's atoms vibrate harmonically on a rigid slab, with imaginary modes and those under 50 cm⁻¹ raised to that, which understates the entropy of what is loosely bound.", "°C": [200, 300, 400], "rev-vdW-DF2_zero_point_change_on_adsorbing_eV": 0.02, "free_energy_of_adsorption_at_10_Pa_eV": {"rev-vdW-DF2": [0.83, 1.04, 1.25], "r²SCAN+rVV10": [0.74, 0.95, 1.16], "optB88-vdW": [0.76, 0.97, 1.17]}, "log10_rate_constant_per_s": {"rev-vdW-DF2": [12.8, 13.0, 13.2], "r²SCAN+rVV10": [11.8, 12.2, 12.5], "optB88-vdW": [12.0, 12.4, 12.6], "range": [1.0, 0.8, 0.7]}, "unbound_at_this_structure_or_too_weakly_bound_for_a_rate_in": ["RPBE"]}, "in_rev-vdW-DF2": {"bonded": "no bond to the slab", "bonds_to_the_slab_Å": "none, and the nearest contact is 3.36 Å", "own_bonds_Å": {"F1–Si2": 1.57, "Si2–F3": 1.57, "Si2–F4": 1.58, "Si2–F5": 1.57}, "bader_charge_e": -0.06, "bader_charges_e": {"F1": -0.83, "Si2": 3.31, "F3": -0.85, "F4": -0.85, "F5": -0.85}, "work_function_eV": {"clean": 4.95, "with_it": 4.95}, "largest_move_of_a_slab_atom_Å": 0.01, "wavenumbers_cm-1": "7 14 16 35 40 44 249 249 355 364 366 751 971 975 977", "structure_Å": "F1 0.00 0.00 4.88; Si2 -0.20 0.14 3.32; F3 -0.60 -1.26 2.73; F4 -1.35 1.19 3.05; F5 1.14 0.65 2.68"}, "run_times": ["a search for a fragment's poses with the learned potential PET-MAD (101 atoms): 433 s on 16 vCPUs (AMD EPYC).", "relaxations with a learned potential, and not DFT (101 atoms): 20 s on one shared H100.", "rev-vdW-DF2 relaxation of a slab, 6 runs (96 to 101 atoms): 55 to 497 s each on 16 vCPUs (AMD EPYC, Intel Xeon).", "rev-vdW-DF2 single point on a slab, with a search for lower electronic states, 3 runs (96 to 101 atoms): 29 to 266 s each on 16 vCPUs (AMD EPYC).", "r²SCAN+rVV10 single point on a slab, with a search for lower electronic states, 2 runs (96 to 101 atoms): 116 to 299 s each on 16 vCPUs (AMD EPYC, Intel Xeon).", "optB88-vdW single point on a slab, with a search for lower electronic states, 2 runs (96 to 101 atoms): 31 to 77 s each on 16 vCPUs (AMD EPYC, Intel Xeon).", "RPBE single point on a slab, with a search for lower electronic states, 2 runs (96 to 101 atoms): 21 to 51 s each on 16 vCPUs (AMD EPYC, Intel Xeon).", "rev-vdW-DF2 force constants of an adsorbate by finite differences in the DFT code (101 atoms): 424 s on 16 vCPUs (AMD EPYC)."]}